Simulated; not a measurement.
{"formula": "SrCuAgAs2", "space_group": "P4/nmm", "property": "plasma frequency and Fermi velocity", "method": {"name": "r²SCAN", "program": "The DFT code and BoltzTraP2 26.3.1", "known_error": "In our tests on 28 metals, its plasma frequencies missed the measured ones by 13% in the median and were mostly too high, most of all in the magnets Fe and FeSn, at 1.7 and 2.6 times the measured."}, "notes": ["BoltzTraP2 interpolated the bands from 654 irreducible k-points. The sums over the Fermi surface are at 300 K, without spin–orbit coupling. The plasma frequency is Drude's, unscreened. All electrons are taken to have one mean free path λ, which isn't calculated. Correlations that make electrons heavier are left out."], "structure": {"origin_choice": 2, "cell": {"a": 4.328, "c": 10.95}, "sites": [["Sr", "2c", 0.25, 0.25, 0.2307], ["Cu", "2a", 0.75, 0.25, 0], ["Ag", "2c", 0.25, 0.25, 0.6465], ["As", "2b", 0.75, 0.25, 0.5], ["As", "2c", 0.25, 0.25, 0.8815]], "relaxed_in": "r²SCAN", "starting_structure": "a calculated one from the Open Quantum Materials Database"}, "values": {"plasma_frequency_eV": 4.55, "rms_fermi_velocity_1e5_m_per_s": 7.9, "resistivity_times_mean_free_path_1e-16_ohm_m2": 19.8, "lowest_plasma_frequency_eV": 1.42, "highest_plasma_frequency_eV": 5.48, "resistivity_times_mean_free_path_along_best_axis_1e-16_ohm_m2": 13.8, "resistivity_times_mean_free_path_along_worst_axis_1e-16_ohm_m2": 150}, "ground_state": {"method": "r²SCAN", "program": "dft", "energy_above_hull_meV_per_atom": 78, "magnetic_order": "none"}, "notes_on_the_results": {"notes": ["The plasma frequency is 5.48 eV in the ab plane and 1.42 along c, with a root mean square of 4.55. On their own k-mesh, these sums have 0.26 states per eV and atom at the Fermi level.", "The resistivity times λ is 13.8 × 10⁻¹⁶ Ω m² in the ab plane and 150 along c, with a harmonic mean of 19.8."]}, "run_times": {"this_property": ["r²SCAN single point with band energies (10 atoms, 256 k-points, bands at 50 k-points): 19 s on 4 vCPUs (AMD EPYC).", "r²SCAN single point with band energies, 6 runs (10 atoms, 256 k-points): from 15 s (bands at 105 k-points) to 25 s (bands at 320 k-points) on 16 vCPUs (AMD EPYC), summing to 1.9 min.", "BoltzTraP2, band interpolation and Boltzmann transport, 4 runs (10 atoms, 6 bands): from 4 s (50 irreducible k-points) to 9 s (252 irreducible k-points) on 4 vCPUs (AMD EPYC), summing to 27 s.", "Together these used 34 vCPU-minutes."]}}